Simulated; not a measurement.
{"formula": "Na2EuF6", "space_group": "Amm2", "property": "Bader charges", "method": {"name": "r²SCAN, with Bader's analysis of the density", "program": "our DFT code", "known_error": "In our tests on over 100 crystals, our DFT code's and VASP's mean charges of an element differed by 0.01 e in the median, and by about 0.3 e at most, in perchlorates, where our DFT code's match a calculation with all the electrons."}, "notes": ["Sites are numbered by element in the order of the structure's list, and are given only where an element's atoms differ by 0.05 e or more.", "A Bader charge is not an oxidation state: in a salt it's usually smaller, and in an alloy it also counts how the atoms share the space.", "Our own script averages the atoms' charges, and gives any maximum of the density on a bond between two like atoms of a non-metal or metalloid to those atoms.", "The remaining notes are on the crystal's structure and ground state.", "r²SCAN puts Eu's filled 4f levels too high, which narrows the gap of a compound of divalent Eu or closes it, and its volume can be 5% too small. It also binds trivalent Eu too weakly, by about 0.6 eV for each Eu atom beyond its usual error, in our test against measurement.", "Beside the open 4f shell of trivalent Ce, Eu or Yb, the gap in r²SCAN usually opens at the 4f levels, and was 4 to 8 times too narrow in our tests on five oxides.", "r²SCAN can choose the wrong magnetic order, or give one to a crystal that really has none."], "caution": "The crystal's structure or ground state is in some doubt; see the notes after the results.", "structure": {"cell": {"a": 3.6, "b": 10.256, "c": 5.932}, "sites": [["Na", "4d", 0, 0.1669, 0], ["Eu", "2b", 0.5, 0, 0.4993], ["F", "2a", 0, 0, 0.7513], ["F", "2b", 0.5, 0, 0.1245], ["F", "4d", 0, 0.125, 0.3728], ["F", "4e", 0.5, 0.196, 0.6665]], "relaxed_in": "r²SCAN", "starting_structure": "a guess, made by putting other elements into another crystal's structure, and relaxing or resizing it with learned potentials"}, "values": {"mean_charges_e": {"Na": 0.91, "Eu": 2.46, "F": -0.71}, "charges_of_unlike_sites_e": {"F1": -0.78, "F2": -0.69, "F3": -0.72, "F4": -0.69}, "mean_basin_volumes_Å3": {"Na": 8.1, "Eu": 12.8, "F": 13.4}}, "ground_state": {"method": "r²SCAN", "program": "our DFT code", "energy_above_hull_meV_per_atom": 38, "magnetic_order": "ferromagnetic"}, "notes_on_the_results": {"notes": ["The remaining notes are on the crystal's structure and ground state.", "The crystal's relaxation began in space group P321 with 9 atoms in the primitive cell, and didn't keep that symmetry.", "Its Eu has a moment of about 6 μB, which marks it as trivalent, or nearly so. The real trivalent ion has no moment in its ground state, since its orbital moment, which is left out here, cancels its spin. r²SCAN also puts its one empty majority-spin 4f level at or just above the Fermi level, which closes any real gap or makes it far too narrow."]}, "run_times": {"this_property": ["Our DFT code, r²SCAN single point with Bader charges (9 atoms, 840 k-points, spin-polarised): 49 s on 16 vCPUs (AMD EPYC)."]}}